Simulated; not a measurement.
{"formula": "Rb2CaSi4O10", "space_group": "P-1", "property": "refractive index and optical absorption", "method": {"name": "r²SCAN by independent particles, moved to HSE06's gap, without excitons, local fields, phonons or spin–orbit coupling", "program": "dft", "known_error": "In our tests on 54 crystals with direct gaps over 1.2 eV, it missed the refractive index measured below the gap by 3% on average, while Abbe numbers were about a quarter too high, and absorption near the edge was often only half the measured."}, "notes": ["The onsets share the error of HSE06's gap. In our tests on 19 crystals other than halides to which it gave over 6 eV, HSE06 missed the measured gap, mostly an edge of absorption, by 0.65 eV on average, and was usually too narrow.", "The remaining notes are on the crystal's structure and ground state.", "The gap in r²SCAN is typically 20 to 30% too narrow, by our tests."], "values": {"refractive_index_at_long_wavelengths": 1.53, "electronic_permittivity": 2.35, "refractive_index_at_589_nm": 1.54, "refractive_index_at_589_nm_by_polarisation": {"at 25° from b": 1.54, "at 41° from a": 1.54, "at 16° from c": 1.55}, "birefringence_at_long_wavelengths": 0.01, "birefringence_at_589_nm": 0.01, "abbe_number": 73, "onset_of_direct_absorption_at_1_per_μm_eV": 6.55, "onset_above_band_gap_eV": 0.5, "onset_of_direct_absorption_at_10_per_μm_eV": 8.19, "direct_absorption_at_589_nm_per_μm": 0, "efficiency_of_an_ideal_solar_cell_0.5_μm_thick_by_direct_absorption_percent": 0.0}, "structure": {"cell": {"a": 7.138, "b": 8.611, "c": 10.363, "alpha": 106.23, "beta": 100.26, "gamma": 110.84}, "sites": [["Rb", "2i", 0.1541, 0.3214, 0.4944], ["Rb", "2i", 0.2078, 0.656, 0.924], ["Ca", "2i", 0.2471, 0.1963, 0.0908], ["Si", "2i", 0.123, 0.8875, 0.2431], ["Si", "2i", 0.2978, 0.6246, 0.3076], ["Si", "2i", 0.3096, 0.1396, 0.7512], ["Si", "2i", 0.4273, 0.822, 0.6366], ["O", "2i", 0.0706, 0.1245, 0.6892], ["O", "2i", 0.0812, 0.9133, 0.096], ["O", "2i", 0.1547, 0.7036, 0.2257], ["O", "2i", 0.193, 0.414, 0.2342], ["O", "2i", 0.2947, 0.9418, 0.6674], ["O", "2i", 0.2984, 0.6814, 0.4725], ["O", "2i", 0.3357, 0.0531, 0.3632], ["O", "2i", 0.3866, 0.2026, 0.9167], ["O", "2i", 0.4381, 0.7195, 0.7402], ["O", "2i", 0.4591, 0.2797, 0.6921]], "relaxed_in": "r²SCAN", "starting_structure": "a guess, made by putting other elements into another crystal's structure, and relaxing or resizing it with learned potentials"}, "ground_state": {"method": "r²SCAN", "program": "dft", "energy_above_hull_meV_per_atom": 0, "magnetic_order": "none"}, "notes_on_the_results": {"notes": ["Every transition is moved up by 1.09 eV, which makes the least direct gap 6.10 eV, as in HSE06. The band gap in HSE06 is 6.04 eV, and without phonons nothing is absorbed between the two.", "The transition across r²SCAN's least direct gap, at Γ, is weak: its Kane energy 2|p|²/m is 0.07 eV, as a mean over polarisations. The first transition at that point whose mean Kane energy is 1 eV or more lies 1.64 eV higher.", "Direct absorption that is under 1 per μm, but can still matter in a thick piece, begins at the least direct gap of 6.10 eV.", "Some polarisation reaches 1 per μm at 6.38 eV, and at 6.90 eV all of them do, a spread of 0.51 eV. The first polarisation lies at 11° from a and the last at 12° from c, 85° apart.", "Up to 13 eV, the mean ε₂, smoothed by 0.1 eV, has a peak of 2.2 at 11.8 eV."]}, "run_times": {"this_property": ["HSE06 single point with band energies (34 atoms, 12 k-points, bands at 7 k-points): 44 s on 16 vCPUs (Intel Xeon).", "r²SCAN single point with independent-particle optics (34 atoms, 36 k-points, 225 bands, k·p interpolation between the k-points): 87 s on 16 vCPUs (Intel Xeon).", "r²SCAN single point with independent-particle optics (34 atoms, 36 k-points, 1 k-point for the optics, 78 empty bands): 24 s on 16 vCPUs (Intel Xeon).", "Together these used 41 vCPU-minutes."]}}